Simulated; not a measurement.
{"material": "Fm-3m Al(111) on Pm-3m LaZn(110)", "family": "joints between two conductors", "design": {"substrate": "LaZn", "film": "Al", "fit": 1}, "method": "One abrupt interface between two stoichiometric slabs in vacuum, at 0 K, with the film strained to the substrate. Indices are on the axes of each space group's standard setting. Each crystal was relaxed beforehand in r²SCAN+rVV10 in VASP. The learned potential PET-MAD ranked its faces and endings, and with D3 chose the arrangement, and but for magnetic metals and some other magnets set the film's thinning and inner displacements and each slab's far face, which DFT holds as they are. r²SCAN+rVV10 in our DFT code (PAW, 480 eV, dipole correction) relaxed up to 6 Å on each side of the interface, and the same atoms of each slab alone, for up to three pairs of endings. The values are those of the pair with the highest work of separation less the cost of its two cuts, which is the potential's less what the bare slabs gain in DFT.", "check_against_measurements": {"summary": "The works were compared with published values for 30 pairs. The 6 pairs of solid elements, whose values rest on estimated surface energies, were 0.27 J/m² off (root mean square), but the 24 of a metal on a carbide, nitride or boride, mostly measured as liquid drops and then raised by 28% (the median by which the solid metals' calculated surface energies exceed their liquids' measured surface tensions), were 1.3 J/m² too high on average, and their differences hardly beat predicting none (1.15 against 1.26 J/m²). The work functions of 41 faces, nearly all of elements, were 0.31 eV off, and 0.11 eV too low on average. Works between other compounds, and the distance, are unchecked. About a fifth of the library was added after this comparison: most of its magnets, ordered alloys and semimetals, every crystal of over 24 atoms, and those with Pr, Nd or a noble gas.", "properties": {"work of separation": {"bar": "missed, with an error in a change of 1.18 J/m², against a bar of 0.45 and 1.44 for predicting no change", "least_change_taken_as_resolved": "1.45 J/m²"}, "contact potential": {"bar": "missed, with an error in a change of 0.41 eV, against a bar of 0.30 and 0.82 for predicting no change", "least_change_taken_as_resolved": "0.45 eV"}}}, "warnings": ["Nothing tests how far the two crystals would react in time, or whether this interface could be grown. Other faces, endings or oxygen contents can give very different values."], "substrate": {"formula": "LaZn", "space_group": "Pm-3m", "lattice_lengths_A": [3.736, 3.736, 3.736], "face": "(110)", "cells_in_the_ending": 1, "outer_planes_before_relaxing": "LaZn, LaZn at 2.6 Å", "on_the_relaxed_bare_face": "each element's outermost atom lies at a depth of 0.0 Å for La and 0.2 Å for Zn", "bare_work_function_eV": 3.13}, "film": {"formula": "Al", "space_group": "Fm-3m", "lattice_lengths_A": [3.978, 3.978, 3.978], "face": "(111)", "cells_in_the_ending": 1, "outer_planes_before_relaxing": "Al, Al at 2.3 Å", "note": "The lattice lengths are the unstrained crystal's, and the bare levels the strained film's.", "bare_work_function_eV": 4.14}, "fit": "20 cells of Al(111) on 7 of LaZn(110), with [01-1] along [2-21], in 138.2 Å² and 190 atoms; the film is strained by +1.5% and −0.6% in the plane and −0.1% along its normal", "values": {"work_of_separation_J_per_m2": 1.97, "shortest_distance_across_A": 2.57, "contact_potential_eV": 1.01}, "standard_errors": {}, "definitions": {"work_of_separation_J_per_m2": "The energy to part the interface into two relaxed slabs, with the film still strained.", "shortest_distance_across_A": "The shortest distance between an atom of the substrate and one of the film.", "contact_potential_eV": "The film's work function less the substrate's, on the bare faces that join."}, "search": ["the learned potential PET-MAD, with D3's dispersion, relaxed 32 placings, and has a work of separation of 2.15 J/m² for this one", "LaZn ends, before relaxing and in one cell of its face, in LaZn, LaZn at 2.6 Å"], "other_endings": [], "bonding": "shortest distance across 2.57 Å (Al–Zn, the film's atom first); contacts within 1.17 times their covalent radii and 0.7 Å of both atoms' shortest: Al–Zn 9.4 per nm² at 2.57–2.82 Å, Al–La 13.0 per nm² at 2.92–3.50 Å", "structure": {"cell_A": [[3.736, 10.568, 0.0], [-11.209, 5.284, 0.0], [0.0, 0.0, 38.4]], "symbols": "La Zn La Zn La Zn La Zn La Zn La Zn La Zn La Zn La Zn La Zn La Zn La Zn La Zn La Zn La Zn La Zn La Zn La Zn La Zn La Zn La Zn La Zn La Zn La Zn La Zn La Zn La Zn La Zn La Zn La Zn La Zn La Zn La Zn La Zn La Zn Al Al Al Al Al Al Al Al Al Al Al Al Al Al Al Al Al Al Al Al Al Al Al Al Al Al Al Al Al Al Al Al Al Al Al Al Al Al Al Al Al Al Al Al Al Al Al Al Al Al Al Al Al Al Al Al Al Al Al Al Al Al Al Al Al Al Al Al Al Al Al Al Al Al Al Al Al Al Al Al Al Al Al Al Al Al Al Al Al Al Al Al Al Al Al Al Al Al Al Al Al Al Al Al Al Al Al Al Al Al Al Al Al Al Al Al Al Al Al Al", "substrate_atoms": 70, "positions_from_the_learned_potential_A": [[-7.47, 5.27, 6.94], [-5.6, 7.91, 7.07], [-7.47, 7.93, 9.62], [-5.6, 5.29, 9.45], [-7.47, 5.28, 12.17], [-5.6, 7.93, 12.17], [-7.41, 8.01, 14.8], [-5.6, 5.28, 14.75], [-7.65, 5.74, 17.26], [-5.48, 7.97, 17.65], [-7.47, 10.55, 6.94], [-5.6, 13.19, 7.07], [-7.47, 13.21, 9.62], [-5.6, 10.57, 9.45], [-7.47, 10.57, 12.17], [-5.6, 13.21, 12.17], [-7.47, 13.14, 14.82], [-5.58, 10.58, 14.65], [-7.58, 10.55, 17.3], [-5.33, 13.13, 17.63], [-3.74, 5.27, 6.94], [-1.86, 7.91, 7.07], [-3.73, 7.93, 9.62], [-1.86, 5.29, 9.45], [-3.74, 5.28, 12.17], [-1.87, 7.93, 12.17], [-3.69, 7.78, 14.86], [-1.92, 5.21, 14.69], [-3.96, 4.96, 17.59], [-1.95, 7.92, 17.56], [-3.74, 10.55, 6.94], [-1.86, 13.19, 7.07], [-3.73, 13.21, 9.62], [-1.86, 10.57, 9.45], [-3.74, 10.57, 12.17], [-5.6, 2.64, 12.17], [-3.78, 13.31, 14.79], [-1.82, 10.62, 14.71], [-3.73, 10.46, 17.17], [-2.57, 13.34, 17.64], [-7.47, 15.84, 6.94], [-9.34, 7.91, 7.07], [0.0, 2.64, 9.62], [-9.34, 5.29, 9.45], [0.0, 0.0, 12.17], [-9.34, 7.93, 12.17], [0.09, 2.61, 14.79], [-9.35, 5.31, 14.63], [-7.38, 15.45, 17.24], [-9.77, 7.98, 17.66], [-0.0, 5.27, 6.94], [1.87, 7.91, 7.07], [0.0, 7.93, 9.62], [-9.34, 10.57, 9.45], [-0.0, 5.28, 12.17], [1.87, 7.93, 12.17], [-0.0, 8.05, 14.88], [1.83, 5.32, 14.65], [-0.14, 5.41, 17.21], [1.71, 7.87, 17.65], [-0.0, 10.55, 6.94], [-1.86, 2.63, 7.07], [-3.73, 2.64, 9.62], [1.87, 10.57, 9.45], [-0.0, 10.57, 12.17], [-1.87, 2.64, 12.17], [-3.73, 2.64, 14.84], [1.86, 10.61, 14.76], [0.06, 10.82, 17.61], [-1.36, 2.52, 17.57], [-9.58, 9.81, 31.46], [0.08, 5.05, 29.15], [1.33, 6.1, 26.86], [-9.57, 9.8, 24.57], [0.12, 5.08, 22.24], [1.56, 6.1, 19.86], [-4.91, 8.22, 31.46], [-6.46, 8.75, 29.15], [-5.21, 9.8, 26.86], [-4.89, 8.21, 24.57], [-6.48, 8.72, 22.22], [-5.4, 9.73, 19.83], [-7.71, 7.69, 31.46], [-9.26, 8.22, 29.15], [-8.01, 9.27, 26.86], [-7.7, 7.69, 24.57], [-9.29, 8.21, 22.24], [-8.08, 9.06, 19.95], [-10.51, 7.16, 31.46], [-0.85, 2.41, 29.15], [0.4, 3.46, 26.86], [-10.5, 7.16, 24.57], [-0.84, 2.41, 22.23], [0.27, 3.57, 19.92], [-3.04, 6.11, 31.46], [-4.59, 6.64, 29.15], [-3.34, 7.69, 26.86], [-3.03, 6.1, 24.57], [-4.61, 6.7, 22.37], [-3.53, 7.68, 19.72], [-5.84, 5.58, 31.46], [-7.39, 6.11, 29.15], [-6.14, 7.16, 26.86], [-5.83, 5.57, 24.57], [-7.41, 6.08, 22.27], [-6.2, 6.93, 19.94], [-8.64, 5.05, 31.46], [-10.19, 5.58, 29.15], [-8.94, 6.63, 26.86], [-8.63, 5.04, 24.57], [-10.16, 5.55, 22.24], [-9.19, 6.59, 19.9], [-7.71, 15.09, 31.46], [1.95, 10.33, 29.15], [-0.54, 0.82, 26.86], [-7.7, 15.08, 24.57], [2.07, 10.32, 22.37], [-0.76, 0.95, 19.9], [-1.17, 3.99, 31.46], [-2.72, 4.52, 29.15], [-1.47, 5.57, 26.86], [-1.16, 3.99, 24.57], [-2.6, 4.52, 22.39], [-1.61, 5.67, 19.95], [-3.97, 3.47, 31.46], [-5.52, 3.99, 29.15], [-4.27, 5.04, 26.86], [-3.96, 3.46, 24.57], [-5.59, 3.93, 22.38], [-4.24, 5.01, 20.47], [-3.04, 13.51, 31.46], [-4.59, 14.03, 29.15], [-7.07, 4.52, 26.86], [-3.03, 13.5, 24.57], [-4.57, 13.97, 22.24], [-6.86, 4.32, 19.95], [-5.84, 12.98, 31.46], [-7.39, 13.5, 29.15], [-6.14, 14.56, 26.86], [-5.83, 12.97, 24.57], [-7.35, 13.49, 22.25], [-5.88, 14.53, 19.89], [-8.64, 12.45, 31.46], [1.02, 7.69, 29.15], [2.27, 8.74, 26.86], [-8.63, 12.44, 24.57], [1.03, 7.71, 22.16], [2.39, 8.92, 19.93], [-2.1, 1.35, 31.46], [-3.65, 1.88, 29.15], [-2.4, 2.93, 26.86], [-2.09, 1.34, 24.57], [-3.66, 1.97, 22.36], [-2.53, 2.96, 19.86], [-1.17, 11.39, 31.46], [-2.72, 11.92, 29.15], [-1.47, 12.97, 26.86], [-1.16, 11.38, 24.57], [-2.7, 11.87, 22.24], [-1.37, 12.82, 19.87], [-3.97, 10.86, 31.46], [-5.52, 11.39, 29.15], [-4.27, 12.44, 26.86], [-3.96, 10.86, 24.57], [-5.51, 11.34, 22.22], [-4.14, 12.25, 19.9], [-6.78, 10.34, 31.46], [-8.32, 10.86, 29.15], [-7.07, 11.91, 26.86], [-6.76, 10.33, 24.57], [-8.32, 10.86, 22.25], [-6.96, 12.05, 19.94], [0.7, 9.28, 31.46], [-0.85, 9.81, 29.15], [0.4, 10.86, 26.86], [0.71, 9.27, 24.57], [-0.91, 9.72, 22.41], [0.37, 10.78, 20.48], [-2.1, 8.75, 31.46], [-3.65, 9.28, 29.15], [-2.4, 10.33, 26.86], [-2.09, 8.74, 24.57], [-3.68, 9.24, 22.19], [-2.26, 10.14, 19.97], [-0.24, 6.64, 31.46], [-1.79, 7.16, 29.15], [-0.54, 8.21, 26.86], [-0.22, 6.63, 24.57], [-1.79, 7.18, 22.17], [-0.3, 8.11, 19.65]], "relaxed_positions_A": [[-7.47, 5.27, 6.94], [-5.6, 7.91, 7.07], [-7.47, 7.93, 9.62], [-5.6, 5.29, 9.45], [-7.47, 5.28, 12.17], [-5.6, 7.93, 12.17], [-7.5, 7.96, 14.88], [-5.6, 5.3, 14.75], [-7.52, 5.69, 17.34], [-5.36, 7.96, 17.79], [-7.47, 10.55, 6.94], [-5.6, 13.19, 7.07], [-7.47, 13.21, 9.62], [-5.6, 10.57, 9.45], [-7.47, 10.57, 12.17], [-5.6, 13.21, 12.17], [-7.48, 13.2, 14.87], [-5.6, 10.58, 14.68], [-7.46, 10.56, 17.36], [-5.31, 13.18, 17.76], [-3.74, 5.27, 6.94], [-1.86, 7.91, 7.07], [-3.73, 7.93, 9.62], [-1.86, 5.29, 9.45], [-3.74, 5.28, 12.17], [-1.87, 7.93, 12.17], [-3.75, 7.88, 14.89], [-1.92, 5.27, 14.74], [-3.76, 4.99, 17.55], [-1.94, 7.85, 17.65], [-3.74, 10.55, 6.94], [-1.86, 13.19, 7.07], [-3.73, 13.21, 9.62], [-1.86, 10.57, 9.45], [-3.74, 10.57, 12.17], [-5.6, 2.64, 12.17], [-3.76, 13.24, 14.86], [-1.82, 10.56, 14.71], [-3.69, 10.48, 17.29], [-2.55, 13.38, 17.81], [-7.47, 15.84, 6.94], [-9.34, 7.91, 7.07], [0.0, 2.64, 9.62], [-9.34, 5.29, 9.45], [0.0, 0.0, 12.17], [-9.34, 7.93, 12.17], [0.01, 2.63, 14.84], [-9.33, 5.3, 14.67], [-7.37, 15.53, 17.32], [-9.69, 7.94, 17.75], [-0.0, 5.27, 6.94], [1.87, 7.91, 7.07], [0.0, 7.93, 9.62], [-9.34, 10.57, 9.45], [0.0, 5.28, 12.17], [1.87, 7.93, 12.17], [-0.02, 7.96, 14.9], [1.87, 5.3, 14.67], [-0.01, 5.37, 17.3], [1.75, 7.88, 17.73], [-0.0, 10.55, 6.94], [-1.86, 2.63, 7.07], [-3.73, 2.64, 9.62], [1.87, 10.57, 9.45], [0.0, 10.57, 12.17], [-1.87, 2.64, 12.17], [-3.77, 2.65, 14.85], [1.84, 10.58, 14.76], [0.04, 10.78, 17.55], [-1.28, 2.5, 17.76], [-9.53, 9.82, 31.59], [0.13, 5.06, 29.28], [1.38, 6.11, 26.99], [-9.52, 9.81, 24.7], [0.15, 5.08, 22.33], [1.56, 6.15, 19.96], [-4.86, 8.23, 31.59], [-6.41, 8.76, 29.28], [-5.16, 9.81, 26.99], [-4.84, 8.22, 24.7], [-6.44, 8.73, 22.34], [-5.3, 9.72, 19.96], [-7.66, 7.7, 31.59], [-9.21, 8.23, 29.28], [-7.96, 9.28, 26.99], [-7.65, 7.7, 24.7], [-9.24, 8.22, 22.34], [-8.03, 9.16, 20.05], [-10.46, 7.18, 31.59], [-0.8, 2.42, 29.28], [0.45, 3.47, 26.99], [-10.45, 7.17, 24.7], [-0.8, 2.44, 22.34], [0.35, 3.56, 20.0], [-2.99, 6.12, 31.59], [-4.54, 6.65, 29.28], [-3.29, 7.7, 26.99], [-2.98, 6.11, 24.7], [-4.56, 6.67, 22.44], [-3.44, 7.65, 19.88], [-5.79, 5.59, 31.59], [-7.34, 6.12, 29.28], [-6.09, 7.17, 26.99], [-5.78, 5.58, 24.7], [-7.35, 6.09, 22.39], [-6.17, 7.0, 20.06], [-8.59, 5.06, 31.59], [-10.14, 5.59, 29.28], [-8.89, 6.64, 26.99], [-8.58, 5.05, 24.7], [-10.11, 5.58, 22.34], [-9.02, 6.59, 20.01], [-7.66, 15.1, 31.59], [2.0, 10.34, 29.28], [-0.49, 0.83, 26.99], [-7.65, 15.09, 24.7], [2.07, 10.33, 22.45], [-0.61, 0.93, 20.07], [-1.12, 4.0, 31.59], [-2.67, 4.53, 29.28], [-1.42, 5.58, 26.99], [-1.11, 4.0, 24.7], [-2.6, 4.54, 22.46], [-1.52, 5.66, 20.03], [-3.92, 3.48, 31.59], [-5.47, 4.0, 29.28], [-4.22, 5.05, 26.99], [-3.91, 3.47, 24.7], [-5.51, 3.96, 22.46], [-4.23, 5.02, 20.44], [-2.99, 13.52, 31.59], [-4.54, 14.04, 29.28], [-7.02, 4.53, 26.99], [-2.98, 13.51, 24.7], [-4.53, 14.0, 22.35], [-6.88, 4.35, 20.08], [-5.79, 12.99, 31.59], [-7.34, 13.51, 29.28], [-6.09, 14.57, 26.99], [-5.78, 12.98, 24.7], [-7.31, 13.5, 22.35], [-5.94, 14.56, 20.01], [-8.59, 12.46, 31.59], [1.07, 7.7, 29.28], [2.32, 8.75, 26.99], [-8.58, 12.45, 24.7], [1.08, 7.72, 22.27], [2.43, 8.89, 20.01], [-2.05, 1.36, 31.59], [-3.6, 1.89, 29.28], [-2.35, 2.94, 26.99], [-2.04, 1.36, 24.7], [-3.61, 1.94, 22.44], [-2.46, 2.98, 20.02], [-1.12, 11.4, 31.59], [-2.67, 11.93, 29.28], [-1.42, 12.98, 26.99], [-1.11, 11.39, 24.7], [-2.66, 11.88, 22.35], [-1.33, 12.85, 20.01], [-3.92, 10.87, 31.59], [-5.47, 11.4, 29.28], [-4.22, 12.45, 26.99], [-3.91, 10.87, 24.7], [-5.47, 11.36, 22.34], [-4.11, 12.28, 20.0], [-6.73, 10.35, 31.59], [-8.27, 10.87, 29.28], [-7.02, 11.92, 26.99], [-6.71, 10.34, 24.7], [-8.29, 10.87, 22.36], [-6.92, 12.0, 20.05], [0.75, 9.29, 31.59], [-0.8, 9.82, 29.28], [0.45, 10.87, 26.99], [0.76, 9.28, 24.7], [-0.83, 9.76, 22.47], [0.45, 10.8, 20.45], [-2.05, 8.76, 31.59], [-3.6, 9.29, 29.28], [-2.35, 10.34, 26.99], [-2.04, 8.75, 24.7], [-3.63, 9.25, 22.32], [-2.25, 10.19, 20.09], [-0.19, 6.65, 31.59], [-1.74, 7.17, 29.28], [-0.49, 8.22, 26.99], [-0.17, 6.64, 24.7], [-1.73, 7.2, 22.26], [-0.32, 8.17, 19.77]], "largest_force_eV_per_A": 0.071}, "run_times": ["structure search with the learned potential PET-MAD and D3 (190 atoms): 212 s on 16 vCPUs (Intel Xeon).", "r²SCAN+rVV10 relaxation of a slab in our DFT code, 3 runs (70 to 190 atoms): 43 to 855 s each on 16 vCPUs (Intel Xeon).", "r²SCAN+rVV10 single point of a slab in our DFT code (190 atoms): 431 s on 60 vCPUs (Intel Xeon).", "r²SCAN+rVV10 single point of a slab in our DFT code, 2 runs (70 to 120 atoms): 53 to 419 s each on 16 vCPUs (Intel Xeon)."]}